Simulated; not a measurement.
{"formula": "RbInIBr", "space_group": "P4/mmm", "property": "electric field gradients and quadrupole couplings", "method": {"name": "r²SCAN+rVV10", "program": "dft", "known_error": "In our tests on 74 crystals, 83 quadrupole couplings of various elements lay typically 10% from the measured ones, and within 25% four times in five, though small ones can be far off."}, "notes": ["The gradients are for atoms at rest. Vzz is the tensor's principal value of largest size. A coupling is the size of eQVzz/h, for the isotope's tabulated quadrupole moment Q (Stone, IAEA, INDC(NDS)-0833, 2021).", "Spin–orbit coupling is left out, which can move the gradients at and beside In and I. In our tests it moved some heavy elements' by next to nothing, and Bi's in Bi₂Se₃ by over half.", "The remaining notes are on the crystal's structure and ground state.", "The gap of a halide in r²SCAN+rVV10 is typically 25 to 35% too narrow, by our tests."], "structure": {"cell": {"a": 4.935, "c": 6.836}, "sites": [["Rb", "1a", 0, 0, 0], ["In", "1d", 0.5, 0.5, 0.5], ["I", "1c", 0.5, 0.5, 0], ["Br", "1b", 0, 0, 0.5]], "relaxed_in": "r²SCAN+rVV10", "starting_structure": "a calculated one from the Alexandria database"}, "values": {"sites": {"Rb": {"Vzz_1e21_V_per_m2": 0.178, "asymmetry": 0.0, "isotope": "87Rb", "quadrupole_coupling_size_MHz": 0.575, "highest_NQR_line_MHz": 0.288}, "In": {"Vzz_1e21_V_per_m2": -4.78, "asymmetry": 0.0, "isotope": "115In", "quadrupole_coupling_size_MHz": 89.2, "highest_NQR_line_MHz": 14.9}, "I": {"Vzz_1e21_V_per_m2": 13.8, "asymmetry": 0.0, "isotope": "127I", "quadrupole_coupling_size_MHz": 230, "highest_NQR_line_MHz": 69.1}, "Br": {"Vzz_1e21_V_per_m2": -7.36, "asymmetry": 0.0, "Vzz_axis": "along c (towards a neighbouring Rb)", "isotope": "79Br", "quadrupole_coupling_size_MHz": 54.9, "highest_NQR_line_MHz": 27.5}}}, "ground_state": {"method": "r²SCAN+rVV10", "program": "dft", "energy_above_hull_meV_per_atom": 87, "magnetic_order": "none"}, "notes_on_the_results": {"notes": ["By Löwdin's projections, Br's p orbital along the axis of Vzz holds 1.92 electrons, and the two across it 1.81 each on average. These counts move charge from anions to cations, so they compare only between sites with like neighbours, and to about 0.03 electron. In our tests an imbalance of under 0.2 electron followed the gradient poorly."]}, "run_times": {"this_property": ["r²SCAN+rVV10 single point with electric field gradients (4 atoms, 216 k-points): 12 s on 4 vCPUs (Intel Xeon).", "r²SCAN+rVV10 single point (4 atoms, 216 k-points): 7 s on 4 vCPUs (Intel Xeon).", "Together these used 76 vCPU-seconds."]}}